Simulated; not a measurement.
{"formula": "Ni5HfO4(BO3)2", "space_group": "Pnma", "property": "electric field gradients and quadrupole couplings", "method": {"name": "r²SCAN+U (U = 2.4 eV on Ni)", "program": "our DFT code", "known_error": "In our tests on 74 crystals, none a known magnet or with a U, 83 quadrupole couplings lay typically 10% from the measured ones, but small ones can be far off, and in four salts with nearly degenerate d orbitals Fe's Mössbauer splittings were mostly 1.6 to 3 times too large."}, "notes": ["The gradients are for atoms at rest. Vzz is the tensor's principal value of largest size. A coupling is the size of eQVzz/h, for the isotope's tabulated quadrupole moment Q (Stone, IAEA, INDC(NDS)-0833, 2021). A site's number counts its element's sites in the structure's order.", "Spin–orbit coupling is left out, which can move the gradients at and beside Hf. In our tests it moved some heavy elements' by next to nothing, and Bi's in Bi₂Se₃ by over half.", "The gradient at Ni1, Ni2, Ni3 and Ni4 is less sure than the known error says. In our repeats of gradients over 0.3 × 10²¹ V/m² that passed our other checks, our DFT code's and VASP's sizes differed by over a quarter at 17 of 48 sites of Ni and 12 of 44 of Ir, against 4% of all others.", "The gradients are those of the magnetic state, whose order, uneven filling of the orbitals or slight distortion can give a site a gradient or an asymmetry that the structure's symmetry forbids. Where it makes a site's atoms differ, the largest is given. An NQR line leaves out the hyperfine field of that order, which would split it.", "The remaining notes are on the crystal's structure and ground state.", "In our tests on oxides of divalent Mn or Ni, the gap in r²SCAN with a U was mostly too narrow, by up to 1.8 eV.", "r²SCAN+U can choose the wrong magnetic order, or give one to a crystal that really has none."], "caution": "Some of these results are doubtful; see the notes after them.", "structure": {"cell": {"a": 9.326, "b": 6.115, "c": 12.332}, "sites": [["Ni", "4a", 0, 0, 0], ["Ni", "4c", 0.0068, 0.25, 0.4977], ["Ni", "4c", 0.2619, 0.25, 0.386], ["Ni", "8d", 0.0009, 0.5056, 0.7169], ["Hf", "4c", 0.2397, 0.25, 0.8833], ["B", "4c", 0.2274, 0.25, 0.1439], ["B", "4c", 0.2772, 0.25, 0.6352], ["O", "4c", 0.1298, 0.25, 0.6401], ["O", "4c", 0.1517, 0.25, 0.2392], ["O", "4c", 0.1533, 0.25, 0.0451], ["O", "4c", 0.3521, 0.25, 0.7335], ["O", "4c", 0.3534, 0.25, 0.5399], ["O", "4c", 0.3752, 0.25, 0.1428], ["O", "8d", 0.1019, 0.4984, 0.8559], ["O", "8d", 0.1116, 0.5054, 0.4239]], "relaxed_in": "r²SCAN+U (U = 2.4 eV on Ni)", "starting_structure": "a measured one from the Crystallography Open Database"}, "values": {"sites": {"Ni1": {"Vzz_1e21_V_per_m2": -7.03, "asymmetry": 0.58, "isotope": "61Ni", "quadrupole_coupling_size_MHz": 27.5, "highest_NQR_line_MHz": 14.5}, "Ni2": {"Vzz_1e21_V_per_m2": 1.21, "asymmetry": 0.43, "isotope": "61Ni", "quadrupole_coupling_size_MHz": 4.73, "highest_NQR_line_MHz": 2.44}, "Ni3": {"Vzz_1e21_V_per_m2": 0.55, "asymmetry": 0.84, "isotope": "61Ni", "quadrupole_coupling_size_MHz": 2.17, "highest_NQR_line_MHz": 1.2}, "Ni4": {"Vzz_1e21_V_per_m2": -8.48, "asymmetry": 0.08, "isotope": "61Ni", "quadrupole_coupling_size_MHz": 33.2, "highest_NQR_line_MHz": 16.6}, "Hf": {"Vzz_1e21_V_per_m2": 28.4, "asymmetry": 0.59, "isotope": "177Hf", "quadrupole_coupling_size_MHz": 2317, "highest_NQR_line_MHz": 478}, "B1": {"Vzz_1e21_V_per_m2": 2.7, "asymmetry": 0.2, "Vzz_axis": "along b", "isotope": "11B", "quadrupole_coupling_size_MHz": 2.65, "highest_NQR_line_MHz": 1.34}, "B2": {"Vzz_1e21_V_per_m2": 2.7, "asymmetry": 0.21, "Vzz_axis": "along b", "isotope": "11B", "quadrupole_coupling_size_MHz": 2.65, "highest_NQR_line_MHz": 1.33}, "O1": {"Vzz_1e21_V_per_m2": 5.23, "asymmetry": 0.81, "isotope": "17O", "quadrupole_coupling_size_MHz": 3.24, "highest_NQR_line_MHz": 0.883}, "O2": {"Vzz_1e21_V_per_m2": 5.06, "asymmetry": 0.92, "isotope": "17O", "quadrupole_coupling_size_MHz": 3.13, "highest_NQR_line_MHz": 0.839}, "O3": {"Vzz_1e21_V_per_m2": 6.01, "asymmetry": 0.88, "isotope": "17O", "quadrupole_coupling_size_MHz": 3.72, "highest_NQR_line_MHz": 1.0}, "O4": {"Vzz_1e21_V_per_m2": 5.65, "asymmetry": 0.93, "isotope": "17O", "quadrupole_coupling_size_MHz": 3.5, "highest_NQR_line_MHz": 0.936}, "O5": {"Vzz_1e21_V_per_m2": -5.52, "asymmetry": 0.96, "isotope": "17O", "quadrupole_coupling_size_MHz": 3.42, "highest_NQR_line_MHz": 0.911}, "O6": {"Vzz_1e21_V_per_m2": 5.66, "asymmetry": 0.93, "isotope": "17O", "quadrupole_coupling_size_MHz": 3.5, "highest_NQR_line_MHz": 0.938}, "O7": {"Vzz_1e21_V_per_m2": -4.07, "asymmetry": 0.7, "isotope": "17O", "quadrupole_coupling_size_MHz": 2.52, "highest_NQR_line_MHz": 0.7}, "O8": {"Vzz_1e21_V_per_m2": 3.33, "asymmetry": 0.37, "isotope": "17O", "quadrupole_coupling_size_MHz": 2.06, "highest_NQR_line_MHz": 0.603}}}, "ground_state": {"method": "r²SCAN+U", "program": "our DFT code", "energy_above_hull_meV_per_atom": 0, "magnetic_order": "antiferromagnetic"}, "notes_on_the_results": {"notes": ["By Löwdin's projections, B1's p orbital along the axis of Vzz holds 0.53 electrons, and the two across it 0.63 each on average; B2's p orbital along the axis of Vzz holds 0.53 electrons, and the two across it 0.64 each on average. These counts move charge from anions to cations, so they compare only between sites with like neighbours, and to about 0.03 electron. In our tests an imbalance of under 0.2 electron followed the gradient poorly.", "Where the asymmetry is near 1, Vzz's sign and axis say little."]}, "run_times": {"this_property": ["Our DFT code, r²SCAN+U single point with electric field gradients (72 atoms, 60 k-points, spin-polarised): 4.6 min on 16 vCPUs (AMD EPYC).", "Our DFT code, r²SCAN+U single point (72 atoms, 60 k-points, spin-polarised): 6.6 min on 16 vCPUs (AMD EPYC).", "Together these used 3.0 vCPU-hours."]}}